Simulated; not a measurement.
{"formula": "Y12Ru6Bi", "space_group": "Im-3", "property": "relaxed structure and formation energy", "method": {"name": "r²SCAN", "program": "dft", "known_error": "On alloys and other crystals with few anions or none in our tests, it missed measured formation enthalpies by 0.05 eV per atom and volumes by 1.5% on average. Its competing phases and elements may have used any of our builds. Put on one zero, their energies agreed within 0.13 meV per atom in nine of ten, but about one magnetic run in fifty ended in another state."}, "notes": ["A learned potential took the relaxation's first steps, and DFT finished it. No distortion of lower symmetry was looked for, except any that an order of spins or orbitals brings, so the crystal may be unstable against one.", "The values with spin–orbit coupling rest on a further run, with no atom moved and the spins started along c. All the others leave it out.", "The hull is built from a list of measured and predicted phases of these elements, in the same method. Most of those were relaxed by a learned potential and then loosely by DFT, which in a few left the potential's cell as it was.", "In our tests the cohesive energies of 22 transition metals missed by 0.4 eV per atom on average, and a compound carries its elements' errors in proportion.", "Without spin–orbit coupling, which lowers free atoms of Tl, Pb, Bi and Po, the cohesive energy is too high.", "The states at the Fermi level are averaged over about 0.1 eV.", "The formation energy is relative to hcp Y (ferromagnetic in r²SCAN, unlike the real metal; the moments lower that metal by about 40 meV per Y atom), hcp Ru and rhombohedral Bi.", "Our list of phases has no other structure of this formula, so none was compared."], "caution": "Some of these results are doubtful; see the notes after them.", "structure": {"cell": {"a": 9.899}, "sites": [["Y", "24g", 0, 0.1966, 0.2998], ["Ru", "12e", 0.1211, 0, 0.5], ["Bi", "2a", 0, 0, 0]], "relaxed_in": "r²SCAN", "before_relaxation": {"source": "a calculated one from the Alexandria database", "space_group": "Im-3", "cell": {"a": 9.913}, "sites": [["Y", "24g", 0, 0.1967, 0.2977], ["Ru", "12e", 0.1226, 0, 0.5], ["Bi", "2a", 0, 0, 0]]}}, "values": {"formation_energy_eV_per_atom": -0.347, "energy_above_hull_meV_per_atom": 69, "cohesive_energy_eV_per_atom": 5.06, "band_gap_eV": 0.0, "states_at_fermi_level_per_eV_per_atom": 0.78, "unenhanced_sommerfeld_coefficient_mJ_per_K2_per_mol_of_atoms": 1.84, "density_g_per_cm3": 6.44, "volume_Å3_per_atom": 25.53, "magnetic_order": "ferromagnetic", "kind_of_order_is_decided_in_this_method": false, "net_moment_μB_per_formula_unit": 1.63, "formation_energy_with_spin_orbit_eV_per_atom": -0.341, "band_gap_with_spin_orbit_eV": 0.0, "states_at_fermi_level_with_spin_orbit_per_eV_per_atom": 0.78, "dimensions_of_bonding": 3, "is_polar": false, "nearest_neighbours_Å": {"Ru–Ru": 2.4, "Y–Ru": 2.68, "Y–Bi": 3.55}, "neighbours": {"Y": "3 Ru (1 at 2.68 and 2 at 3.03 Å), 1 Bi at 3.55 Å and 8 Y (4 at 3.60 and 4 at 3.69 Å) [1 more Ru at 3.49 Å]", "Ru": "1 Ru at 2.40 Å and 6 Y (2 at 2.68 and 4 at 3.03 Å)", "Bi": "12 Y at 3.55 Å [icosahedron]"}, "lowest_mixture_of_other_formulas": [{"formula": "Y3Ru2", "space_group": "I4/mmm", "share_of_atoms": 0.526, "formation_energy_eV_per_atom": -0.331, "structure_is_by_analogy": true}, {"formula": "Y7Ru3", "space_group": "Pnma", "share_of_atoms": 0.263, "formation_energy_eV_per_atom": -0.326, "structure_is_by_analogy": true}, {"formula": "Y5RuBi2", "space_group": "Pnma", "share_of_atoms": 0.21, "formation_energy_eV_per_atom": -0.74, "structure_is_by_analogy": true}], "energy_above_that_mixture_meV_per_atom": 69}, "notes_on_the_results": {"notes": ["The magnetic order is undecided, since the lowest states are too close to rank with confidence. DFT often gives a metal weak moments that the real one lacks, so this one's may not be real."]}, "run_times": {"relaxation_and_ground_state": ["The learned potential PET-MAD, first guess at the structure, which DFT may not use (19 atoms): 28 s on 4 vCPUs (Intel Xeon).", "r²SCAN single point, 4 runs (19 atoms): from 13 s (4×4×4 k-mesh, light settings) to 27 s (4×4×4 k-mesh, spin-polarised, light settings) on 4 vCPUs (Intel Xeon), summing to 84 s.", "r²SCAN single point, 7 runs: from 9 s (19 atoms, 6×6×6 k-mesh) to 1.7 min (38 atoms, 32 k-points, spin-polarised, light settings) on 16 vCPUs (Intel Xeon), summing to 5.0 min.", "r²SCAN relaxation, 2 runs (19 atoms, 5×5×5 k-mesh, spin-polarised, 5 steps): 25 to 36 s each on 16 vCPUs (Intel Xeon).", "r²SCAN single point with band energies (19 atoms, 6×6×6 k-mesh, bands at 35 k-points, spin-polarised): 48 s on 16 vCPUs (Intel Xeon).", "r²SCAN single point with density of states (19 atoms, 4×4×4 k-mesh, 8×8×8 k-mesh for the density of states, spin-polarised): 44 s on 16 vCPUs (Intel Xeon).", "r²SCAN+SOC single point with density of states (19 atoms, 4×4×4 k-mesh, 8×8×8 k-mesh for the density of states): 2.0 min on 16 vCPUs (Intel Xeon).", "Together these used 2.7 vCPU-hours."]}}